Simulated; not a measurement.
{"series": "Ir(CH2CHCH2)2* + O* → Ir(CH2CHCH2)(CH2CCH2)* + OH*, on the clean faces of conductors", "what_changes": "the face", "about": "These values are gathered from the members' own records, and the series may have further members that aren't given here. A pair of members is compared in the methods that have both. The methods disagree on it if two put it in opposite orders, each by more than any stated margin, and it's otherwise too close to tell if one is within that margin. Signs are counted likewise. A percentage is null where the mean size is within the margin. Agreement between methods doesn't show that they're right.", "quantities": [{"quantity": "the reaction's energy, in eV", "methods_and_checks": ["Plane-wave PAW DFT. rev-vdW-DF2 made the structures and vibrations, from starts that learned potentials proposed, and r²SCAN+rVV10, optB88-vdW and RPBE are single points on those structures. optB88-vdW is close kin to rev-vdW-DF2, so their agreement shows little, and RPBE has no dispersion, so it binds large fragments too weakly. A star marks what is adsorbed. Each fragment is alone in its cell on a clean face, where a film that grows is crowded and rough. Energies are electronic, with no zero-point energy unless they say so. Against 9 binding energies of H, O and small molecules on Ru, Rh and Ir, derived from measurements, the mean absolute error was 0.33 eV (29% of the mean size) in rev-vdW-DF2, 0.49 (43%) in r²SCAN+rVV10, 0.33 (29%) in optB88-vdW and 0.29 (25%) in RPBE. In rev-vdW-DF2, all of them were too strong. RPBE's error is mostly that of NH₃ and two alkanes, which it binds too weakly or not at all. In rev-vdW-DF2, 7 differences between them of over 0.2 eV (0.61 on average) were 25% off, and 100% had the right sign. So rev-vdW-DF2 missed our pass mark (0.2 eV and 25%, with differences under 50% off and 85% right in sign). Trends between faces are barely tested. No measured case had a halogen, a precursor or a large ligand, or was on Mo or a compound. In all 26 whole reactions that were checked against tabulated enthalpies (of metal halides, carbonyls and RuO₄), all four methods put the way from the gaseous precursor to the film too far uphill, by a mean 1.6 to 1.9 eV a molecule (47% to 57% of the mean size). Their spread doesn't show this error, and how it's shared among the steps is unknown."], "members": [{"member": "Ir(111)", "rev-vdW-DF2": -0.03, "r²SCAN+rVV10": -0.06, "optB88-vdW": 0.02, "RPBE": -0.07}, {"member": "Ir(211)", "rev-vdW-DF2": -0.09, "r²SCAN+rVV10": -0.18, "optB88-vdW": -0.01, "RPBE": -0.06}], "agreement": {"margin": 0.05, "all methods but RPBE": {"on_each_member's_sign": {"agree": 0, "disagree": 0, "too_close_to_tell": 2}, "on_each_pair's_order": {"agree": 0, "disagree": 0, "too_close_to_tell": 1}}, "all methods": {"on_each_member's_sign": {"agree": 0, "disagree": 0, "too_close_to_tell": 2}, "on_each_pair's_order": {"agree": 0, "disagree": 0, "too_close_to_tell": 1}}, "r²SCAN+rVV10 against rev-vdW-DF2": {"on_each_member's_sign": {"agree": 1, "disagree": 0, "too_close_to_tell": 1}, "on_each_pair's_order": {"agree": 1, "disagree": 0}, "mean_difference": -0.06, "mean_absolute_difference_as_percent_of_the_mean_size": 100.0, "mean_absolute_difference_in_changes_between_members_as_percent_of_their_mean_size": 100.0}, "optB88-vdW against rev-vdW-DF2": {"on_each_member's_sign": {"agree": 0, "disagree": 0, "too_close_to_tell": 2}, "on_each_pair's_order": {"agree": 0, "disagree": 0, "too_close_to_tell": 1}, "mean_difference": 0.065, "mean_absolute_difference_as_percent_of_the_mean_size": 108.3, "mean_absolute_difference_in_changes_between_members_as_percent_of_their_mean_size": 50.0}, "RPBE against rev-vdW-DF2": {"on_each_member's_sign": {"agree": 1, "disagree": 0, "too_close_to_tell": 1}, "on_each_pair's_order": {"agree": 0, "disagree": 0, "too_close_to_tell": 1}, "mean_difference": -0.005, "mean_absolute_difference_as_percent_of_the_mean_size": 58.3, "mean_absolute_difference_in_changes_between_members_as_percent_of_their_mean_size": 116.7}}}, {"quantity": "the barrier, as the rise from the reactants to the highest of them, the top and the products, in eV", "methods_and_checks": ["Plane-wave PAW DFT. rev-vdW-DF2 made the structures and vibrations, from starts that learned potentials proposed, and r²SCAN+rVV10, optB88-vdW and RPBE are single points on those structures. optB88-vdW is close kin to rev-vdW-DF2, so their agreement shows little, and RPBE has no dispersion, so it binds large fragments too weakly. A star marks what is adsorbed. Each fragment is alone in its cell on a clean face, where a film that grows is crowded and rough. Energies are electronic, with no zero-point energy unless they say so. Against 15 barriers of small molecules on Ru, Rh, Ir and NiAl, derived from measurements (three are those of functionals that match molecular beams, one of them RPBE), the mean absolute error was 0.41 eV (46% of the mean size) in rev-vdW-DF2, 0.50 (55%) in r²SCAN+rVV10, 0.35 (39%) in optB88-vdW and 0.16 (18%) in RPBE. On average rev-vdW-DF2 put the 7 from the gas 0.56 eV (77%) too low, the 5 splittings on the surface 0.29 eV (31%) too low and the 3 recombinations 0.28 eV (22%) too high. In rev-vdW-DF2, 29 differences between them of over 0.2 eV (0.87 on average) were 58% off, and 86% had the right sign. So rev-vdW-DF2 missed our pass mark (0.2 eV and 25%, with differences under 50% off and 85% right in sign). RPBE met it. Trends between faces are barely tested. No measured case had a halogen, a precursor or a large ligand, or was on Mo or a silicide. In all 26 whole reactions that were checked against tabulated enthalpies (of metal halides, carbonyls and RuO₄), all four methods put the way from the gaseous precursor to the film too far uphill, by a mean 1.6 to 1.9 eV a molecule (47% to 57% of the mean size). Their spread doesn't show this error, and how it's shared among the steps is unknown."], "members": [{"member": "Ir(111)", "rev-vdW-DF2": 1.17, "r²SCAN+rVV10": 1.26, "optB88-vdW": 1.23, "RPBE": 1.25}, {"member": "Ir(211)", "rev-vdW-DF2": 1.63, "r²SCAN+rVV10": 1.76, "optB88-vdW": 1.72, "RPBE": 1.84}], "agreement": {"margin": 0.05, "all methods but RPBE": {"on_each_member's_sign": {"agree": 2, "disagree": 0}, "on_each_pair's_order": {"agree": 1, "disagree": 0}}, "all methods": {"on_each_member's_sign": {"agree": 2, "disagree": 0}, "on_each_pair's_order": {"agree": 1, "disagree": 0}}, "r²SCAN+rVV10 against rev-vdW-DF2": {"on_each_member's_sign": {"agree": 2, "disagree": 0}, "on_each_pair's_order": {"agree": 1, "disagree": 0}, "mean_difference": 0.11, "mean_absolute_difference_as_percent_of_the_mean_size": 7.9, "mean_absolute_difference_in_changes_between_members_as_percent_of_their_mean_size": 8.7}, "optB88-vdW against rev-vdW-DF2": {"on_each_member's_sign": {"agree": 2, "disagree": 0}, "on_each_pair's_order": {"agree": 1, "disagree": 0}, "mean_difference": 0.075, "mean_absolute_difference_as_percent_of_the_mean_size": 5.4, "mean_absolute_difference_in_changes_between_members_as_percent_of_their_mean_size": 6.5}, "RPBE against rev-vdW-DF2": {"on_each_member's_sign": {"agree": 2, "disagree": 0}, "on_each_pair's_order": {"agree": 1, "disagree": 0}, "mean_difference": 0.145, "mean_absolute_difference_as_percent_of_the_mean_size": 10.4, "mean_absolute_difference_in_changes_between_members_as_percent_of_their_mean_size": 28.3}}}]}